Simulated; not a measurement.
{"formula": "Ge4As2Te7", "space_group": "R-3m", "property": "surface energy and band edges", "of": {"face": "(0 0 0 1)", "termination": "Te, with As at 1.52 Å beneath it as cut"}, "method": {"name": "r²SCAN+rVV10 on a slab, with HSE06 for the band edges that are marked so", "program": "dft", "known_error": "In our tests on ten faces, ionisation energies were on average 0.4 eV off in HSE06 and 0.8 in r²SCAN, and up to 1.1 and 1.7 too low (MgO), and seven faces' affinities 0.3 and 0.4 eV off on average, and up to 0.9 and 1.2; the surface energy is untested."}, "notes": ["Layers, chains or molecules can stay where the learned potential left them, with forces under the limit, so the outer atoms' moves are unsure.", "The cut breaks no bond between nearest neighbours.", "The slab is bare and stoichiometric. A learned potential (PET-OMat) chose its cut and starting positions, from which r²SCAN+rVV10 relaxed it, with its middle held. A reconstruction may have been missed.", "The remaining notes are on the crystal's structure and ground state.", "With spin–orbit coupling a gap in r²SCAN+rVV10 is usually too narrow, so it needn't be nearer the real one than the gap without."], "caution": "Some of these results are doubtful; see the notes after them.", "values": {"surface_energy_J_per_m2": 0.16, "cleavage_energy_meV_per_A2": 20.4, "ionisation_energy_eV": 4.32, "electron_affinity_eV": 4.18, "ionisation_energy_hse06_eV": 4.36, "electron_affinity_hse06_eV": 4.04, "gap_at_face_eV": 0.14, "tensile_surface_stress_averaged_over_directions_N_per_m": 0.3, "outer_atoms_move_out_from_slab_middle_A": {"Te": 0.0}}, "structure": {"cell": {"a": 4.141, "c": 71.065}, "sites": [["Ge", "6c", 0, 0, 0.0737], ["Ge", "6c", 0, 0, 0.3088], ["As", "6c", 0, 0, 0.4569], ["Te", "3a", 0, 0, 0], ["Te", "6c", 0, 0, 0.145], ["Te", "6c", 0, 0, 0.2358], ["Te", "6c", 0, 0, 0.3822]], "relaxed_in": "r²SCAN+rVV10", "starting_structure": "a calculated one from the Materials Project", "slab": {"atoms": 26, "thickness_A": 47.4, "surface_cell": {"a": 4.14, "b": 4.14, "gamma": 120.0}}}, "ground_state": {"method": "r²SCAN+rVV10", "program": "dft", "energy_above_hull_meV_per_atom": 38, "magnetic_order": "none"}, "notes_on_the_results": {"notes": ["The values leave out spin–orbit coupling, which takes the crystal's gap from 0.14 to 0.00 eV, and can move both band edges. If it inverts the bands, the real face may have states that cross the gap.", "The remaining notes are on the crystal's structure and ground state.", "In r²SCAN+rVV10, a gap as narrow as this crystal's is often half the real one, or less."]}, "run_times": {"this_property": ["The learned potential PET-OMat, first guess at the structure, which DFT may not use (13 atoms): 8 s on 4 vCPUs (Intel Xeon).", "The learned potential PET-OMat, screening and relaxations of candidate slabs (at most 128 atoms, 16 faces): 3.5 min on 16 vCPUs (Intel Xeon).", "r²SCAN+rVV10 relaxation in a fixed cell, 2 runs (36 k-points, cell with vacuum): 23 s (13 atoms, 3 steps) and 68 s (26 atoms, 4 steps) on 16 vCPUs (AMD EPYC).", "r²SCAN+rVV10 single point, 3 runs (13 atoms): from 14 s (16 k-points, cell with vacuum) to 24 s (98 k-points) on 4 vCPUs (AMD EPYC), summing to 58 s.", "r²SCAN+rVV10 single point (26 atoms, 49 k-points, cell with vacuum): 21 s on 16 vCPUs (AMD EPYC).", "r²SCAN+rVV10 single point with band energies (26 atoms, 49 k-points, bands at 16 k-points, cell with vacuum): 33 s on 16 vCPUs (AMD EPYC).", "r²SCAN+rVV10 single point with band energies (13 atoms, 49 k-points, bands at 1 k-point): 18 s on 4 vCPUs (AMD EPYC).", "HSE06 single point with band energies, 2 runs (13 atoms, 49 k-points): 2.3 min (bands at 3 k-points) and 4.4 min (bands at 8 k-points) on 16 vCPUs.", "HSE06 single point (13 atoms, 16 k-points, cell with vacuum): 39 s on 16 vCPUs (Intel Xeon).", "Together these used 3.6 vCPU-hours."]}}